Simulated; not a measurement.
{"formula": "PdAgAl2", "space_group": "Fm-3m", "property": "orbital make-up of the electronic states", "method": {"name": "r²SCAN, with Löwdin's projections of the states", "program": "our DFT code", "known_error": "In our tests on 61 crystals, our DFT code and VASP agreed within 0.05 eV on a centre and 1 point on a share nine times in ten, but another choice of orbitals often changes a share by 10 to 60% of itself, and typically moves a centre by 0.1 eV, or by 0.3 for an early metal's d and 0.7 for a metal's p."}, "notes": ["Our DFT code projects the states on free atoms' orbitals, made orthogonal by Löwdin's method, and our own script averages over energy, so counts and shares are approximate.", "A shell's centre is the mean energy of the middle 80% of its filled states, over all its element's atoms, and its marks are the means around their 10% and 90% points. Its count includes its share of the bonds, so a formally empty shell has one too.", "Energies are from the Fermi level, and states are counted down to −12 eV, or −17 for Al 3p. A shell may have gaps between its marks, so its centre is a mean and needn't be a level. Weight in a distant band can pull a mark far out, and the centre too.", "Densities of states are of both spins, and are converged to about 5%, except beside narrow peaks and in dips. Those at the Fermi level are averaged over about 0.1 eV, so beside a steep edge they take in its tail.", "The rest of the states lies in shells that aren't named, such as most elements' outer s, or in no orbital, as between the atoms. Most metals' empty p shells aren't projected on, so their neighbours' counts and shares take in part of that weight."], "values": {"filled_shells": {"Pd 4d": {"electrons_per_atom": 9.4, "centre_eV": -4.16, "lower_mark_eV": -6.1, "upper_mark_eV": -2.5}, "Ag 4d": {"electrons_per_atom": 9.7, "centre_eV": -6.5, "lower_mark_eV": -7.6, "upper_mark_eV": -4.6}, "Al 3p": {"electrons_per_atom": 2.4, "centre_eV": -4.39, "lower_mark_eV": -8.3, "upper_mark_eV": -0.9}}, "states_at_the_fermi_level_per_eV_per_atom": 0.2, "mean_states_per_eV_per_atom_in_ranges_from_the_fermi_level": {"−1.5 to 0 eV": 0.27, "−0.3 to 0 eV": 0.22, "0 to 0.3 eV": 0.19, "0 to 1.5 eV": 0.19}, "shares_at_the_fermi_level_percent": {"Al 3p": 58, "Pd 4d": 14, "Ag 4d": 5, "the rest": 23}, "states_at_the_fermi_level_per_eV_per_atom_of_its_element": {"Pd 4d": 0.11, "Ag 4d": 0.041, "Al 3p": 0.23}}, "structure": {"cell": {"a": 6.215}, "sites": [["Pd", "4a", 0, 0, 0], ["Ag", "4b", 0.5, 0.5, 0.5], ["Al", "8c", 0.25, 0.25, 0.25]], "relaxed_in": "r²SCAN", "starting_structure": "a calculated one from the Alexandria database"}, "ground_state": {"method": "r²SCAN", "program": "our DFT code", "energy_above_hull_meV_per_atom": 79, "magnetic_order": "none"}, "notes_on_the_results": {"notes": ["Within 1.5 eV of the Fermi level the density of states, per eV and atom and averaged over about 0.1 eV, is highest (0.49) at the upper end of that range. Within 1.5 eV of the Fermi level it is lowest (0.12) at +0.95 eV."]}, "run_times": {"this_property": ["Our DFT code, r²SCAN single point with density of states (4 atoms, 10×10×10 k-mesh, 18×18×18 k-mesh for the density of states): 12 s on 4 vCPUs (Intel Xeon)."]}}